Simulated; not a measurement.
{"formula": "Ba3Zn9Al2", "space_group": "Immm", "property": "orbital make-up of the electronic states", "method": {"name": "r²SCAN, with Löwdin's projections of the states", "program": "our DFT code", "known_error": "In our tests on 61 crystals, our DFT code and VASP agreed within 0.05 eV on a centre and 1 point on a share nine times in ten, but another choice of orbitals often changes a share by 10 to 60% of itself, and typically moves a centre by 0.1 eV, or by 0.3 for an early metal's d and 0.7 for a metal's p."}, "notes": ["Our DFT code projects the states on free atoms' orbitals, made orthogonal by Löwdin's method, and our own script averages over energy, so counts and shares are approximate.", "A shell's centre is the mean energy of the middle 80% of its filled states, over all its element's atoms, and its marks are the means around their 10% and 90% points. Its count includes its share of the bonds, so a formally empty shell has one too.", "In our tests against measurement (in arXiv:1505.05245 and arXiv:2007.11150), r²SCAN put the d states of Zn and Cd 1.6 to 3.2 eV too high.", "Energies are from the Fermi level, and states are counted down to −17 eV. A shell may have gaps between its marks, so its centre is a mean and needn't be a level. Weight in a distant band can pull a mark far out, and the centre too.", "Densities of states are of both spins, and are converged to about 5%, except beside narrow peaks and in dips. Those at the Fermi level are averaged over about 0.1 eV, so beside a steep edge they take in its tail.", "The empty d shell of Ba is projected on for the shares, and not for the counts.", "The d shell of Ba is wide enough to take in part of the neighbours' states, so its weight at the Fermi level can be too high.", "These states are calculated without spin–orbit coupling, which would split Ba 5p."], "caution": "Some of these results are doubtful; see the notes after them.", "structure": {"cell": {"a": 4.494, "b": 8.947, "c": 15.962}, "sites": [["Ba", "2a", 0, 0, 0], ["Ba", "4i", 0, 0, 0.2749], ["Zn", "2d", 0.5, 0, 0.5], ["Zn", "8l", 0, 0.2957, 0.1137], ["Zn", "8l", 0, 0.3514, 0.3691], ["Al", "4h", 0, 0.1615, 0.5]], "relaxed_in": "r²SCAN", "starting_structure": "a guess, made by putting other elements into a known structure and scaling its cell"}, "values": {"filled_shells": {"Ba 5p": {"electrons_per_atom": 6.0, "centre_eV": -13.81, "lower_mark_eV": -14.0, "upper_mark_eV": -13.5}, "Zn 3d": {"electrons_per_atom": 10.0, "centre_eV": -7.56, "lower_mark_eV": -8.0, "upper_mark_eV": -7.2}, "Al 3p": {"electrons_per_atom": 3.3, "centre_eV": -3.16, "lower_mark_eV": -7.2, "upper_mark_eV": -0.6}}, "states_at_the_fermi_level_per_eV_per_atom": 0.41, "mean_states_per_eV_per_atom_in_ranges_from_the_fermi_level": {"−1.5 to 0 eV": 0.4, "−0.3 to 0 eV": 0.42, "0 to 0.3 eV": 0.46, "0 to 1.5 eV": 0.47}, "shares_at_the_fermi_level_percent": {"Ba 5d": 42, "Al 3p": 11, "Zn 3d": 1, "the rest": 46}, "states_at_the_fermi_level_per_eV_per_atom_of_its_element": {"Ba 5d": 0.81, "Zn 3d": 0.007, "Al 3p": 0.31}}, "ground_state": {"method": "r²SCAN", "program": "our DFT code", "energy_above_hull_meV_per_atom": 96, "magnetic_order": "none"}, "notes_on_the_results": {"notes": ["Within 1.5 eV of the Fermi level the density of states, per eV and atom and averaged over about 0.1 eV, is highest (0.69) at +0.35 eV. Within 1.5 eV of the Fermi level it is lowest (0.35) at −0.60 eV.", "The rest of the states lies in shells that aren't named, such as most elements' outer s, or in no orbital, as between the atoms. At the Fermi level it is so large that the named shells are a poor description. Most metals' empty p shells aren't projected on, so their neighbours' counts and shares take in part of that weight.", "The remaining notes are on the crystal's structure and ground state.", "The crystal's relaxation moved far from the starting structure.", "Started from a learned potential's guess instead, DFT relaxes the crystal into another form, with space group Immm and 22.49 Å³ per atom, which is 10 meV per atom lower, and which the energy above the hull doesn't count."]}, "run_times": {"this_property": ["Our DFT code, r²SCAN single point with density of states, 2 runs (14 atoms, 8×8×8 k-mesh, 15×15×15 k-mesh for the density of states): 2.2 to 3.0 min each on 16 vCPUs (Intel Xeon).", "Of these, the runs added for the analysis of the shells (methods run: r²SCAN) used 35 vCPU-minutes.", "Of these, the runs added for the analysis of the Fermi level (methods run: r²SCAN) used 49 vCPU-minutes.", "A calculation may also rest on runs that weren't added for it."]}}